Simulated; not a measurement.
{"formula": "AlSnSbO6", "space_group": "P-31c", "property": "lattice thermal conductivity", "of": {"temperature_K": 300}, "method": {"name": "the phonons' Boltzmann equation with three-phonon, four-phonon and isotope scattering, and wave-like tunnelling between branches, on forces from r²SCAN", "program": "The DFT code, phono3py 4.13 and FourPhonon 1.3, with our own scripts for the force constants", "known_error": "In our test of r²SCAN near 300 K on 44 crystals that are bonded in three dimensions, it lay typically 13% above single crystals' measured values and 50% above polycrystals', and one in ten was off by a factor of 2."}, "notes": ["The conductivity is a mean over directions, for the perfect lattice as it is at 0 K, whether or not that survives to this temperature.", "The force constants were fitted to the forces in 78 randomly displaced supercells, with Born charges found by perturbation theory with r²SCAN.", "The strongest bonds set the cubic forces' share, which says little of a loosely held atom.", "The carriers' medians are weighted by the heat that each mode carries, and that of the free path needn't be the product of the other two. These medians follow whichever modes still carry the heat, so more scattering can raise them.", "Branches are counted from the lowest at each wavevector.", "The phonons' mesh has 405 wavevectors, and a listed mode's share of the heat is that of all its equivalent wavevectors together. The modes nearest Γ also stand for the longer waves that the mesh misses, so their shares, and those of the lowest frequencies, depend on the mesh.", "Tunnelling between branches is in the conductivity, and is left out of the shares of the heat and of the medians.", "The crystal is taken as perfectly ordered, and any mixing of its elements on one kind of site, as in a solid solution, would usually lower the conductivity, and greatly if their masses differ widely.", "Wavevectors q are in the reciprocal axes of the conventional cell.", "The values leave out spin–orbit coupling.", "The remaining notes are on the crystal's structure and ground state.", "The gap in r²SCAN is typically 20 to 30% too narrow, by our tests."], "values": {"conductivity_W_per_m_K": 25, "conductivity_by_axis_W_per_m_K": {"a": 24, "b": 24, "c": 26}, "isotopically_pure_conductivity_W_per_m_K": 25, "conductivity_in_100_nm_grains_W_per_m_K": 12, "conductivity_by_axis_within_one_100_nm_grain_W_per_m_K": {"a": 12, "b": 12, "c": 14}, "frequency_below_which_heat_is_carried_in_100_nm_grains_cm-1": {"50%": 124, "90%": 295}, "percent_of_heat_by_the_lowest_three_branches_in_100_nm_grains": 53, "lattice_thermal_diffusivity_mm2_per_s": 9.2, "isochoric_heat_capacity_MJ_per_m3_K": 2.71, "heat_carriers": {"median_free_path_nm": 98, "median_speed_km_per_s": 3.9, "median_lifetime_ps": 21, "percent_of_heat_capacity_that_carries_half_the_heat": 1.0}, "frequency_below_which_heat_is_carried_cm-1": {"50%": 88, "90%": 229}, "percent_of_heat_by_frequency_cm-1": {"0 to 50": 14, "50 to 100": 42, "100 to 150": 25, "150 to 200": 7, "200 to 250": 3, "250 to 300": 4, "over 300": 5}, "percent_of_heat_by_branch": {"1": 24, "2": 18, "3": 29, "4": 7, "5": 6, "6": 3, "7 to 54": 14}, "modes_that_carry_the_most_heat": [{"branch": 3, "at": "q = (1/9, 0, 0)", "equivalent_wavevectors": 6, "frequency_cm-1": 67, "speed_km_per_s": 7.6, "lifetime_ps": 59, "percent_of_heat": 8.2}, {"branch": 1, "at": "q = (1/9, 0, 1/5)", "equivalent_wavevectors": 12, "frequency_cm-1": 45, "speed_km_per_s": 3.8, "lifetime_ps": 110, "percent_of_heat": 6.4}, {"branch": 3, "at": "q = (1/9, 0, 1/5)", "equivalent_wavevectors": 12, "frequency_cm-1": 88, "speed_km_per_s": 7.3, "lifetime_ps": 26, "percent_of_heat": 5.6}, {"branch": 3, "at": "q = (0, 0, 1/5)", "equivalent_wavevectors": 2, "frequency_cm-1": 52, "speed_km_per_s": 6.7, "lifetime_ps": 130, "percent_of_heat": 4.6}, {"branch": 2, "at": "q = (1/9, 0, 1/5)", "equivalent_wavevectors": 12, "frequency_cm-1": 52, "speed_km_per_s": 4.5, "lifetime_ps": 38, "percent_of_heat": 3.1}, {"branch": 1, "at": "q = (1/9, 0, 0)", "equivalent_wavevectors": 6, "frequency_cm-1": 37, "speed_km_per_s": 4.3, "lifetime_ps": 69, "percent_of_heat": 3.1}, {"branch": 2, "at": "q = (1/9, 0, 0)", "equivalent_wavevectors": 6, "frequency_cm-1": 40, "speed_km_per_s": 4.7, "lifetime_ps": 52, "percent_of_heat": 2.8}, {"branch": 1, "at": "q = (1/9, 0, 2/5)", "equivalent_wavevectors": 12, "frequency_cm-1": 69, "speed_km_per_s": 3.8, "lifetime_ps": 46, "percent_of_heat": 2.2}], "heat_capacity_weighted_anharmonic_linewidth_percent_of_frequency": 0.65, "cubic_forces_at_classical_thermal_displacements_percent_of_harmonic": 12, "four_phonon_percent_of_heat_carrying_phonons_scattering": 2, "tunnelling_percent_of_conductivity": 2}, "structure": {"cell": {"a": 4.997, "c": 8.867}, "sites": [["Al", "2c", "1/3", "2/3", 0.25], ["Sn", "2b", 0, 0, 0], ["Sb", "2d", "2/3", "1/3", 0.25], ["O", "12i", 0.0113, 0.3521, 0.1323]], "relaxed_in": "r²SCAN", "starting_structure": "a calculated one from the Alexandria database"}, "ground_state": {"method": "r²SCAN", "program": "dft", "energy_above_hull_meV_per_atom": 42, "magnetic_order": "none"}, "notes_on_the_results": {"notes": ["The conductivity would be 2% higher without four-phonon scattering, and unchanged in the relaxation-time approximation.", "Our own correction for the longest sound waves, which phono3py's mesh samples poorly, gives 15% of the conductivity.", "The grains' walls are taken to scatter every phonon. The conductivity in grains includes 0.41 W/(m K) of tunnelling, which was calculated again with the walls' scattering added to the modes' widths. The values by axis within one grain include tunnelling.", "By the fitted force constants, the lowest optical mode at Γ is 154 cm⁻¹, moving the atoms mostly perpendicular to c, with 62% of its kinetic energy on Sb, 28% on O and 10% on Al; and the lowest mode of the waves that double the cell, at A, is 87 cm⁻¹, moving the atoms mostly perpendicular to c, with 36% of its kinetic energy on Sb, 33% on Sn and 25% on O. A mode can be low because its atoms are heavy, so these shares needn't show which atom is held most loosely.", "A separate calculation of its harmonic spectrum, by frozen waves, found no imaginary mode at its own wavevectors."]}, "run_times": {"this_property": ["Drawing of randomly displaced supercells: 2 s on 4 vCPUs (AMD EPYC).", "r²SCAN single point, 66 runs: from 8 s (90 atoms, 4 k-points) to 18 s (90 atoms, 2×2×2 k-mesh) on 16 vCPUs (AMD EPYC), summing to 12 min.", "r²SCAN single point, 16 runs (54 atoms): from 17 s (6 k-points) to 24 s (2×2×2 k-mesh) on 4 vCPUs (AMD EPYC), summing to 5.5 min.", "r²SCAN DFPT permittivity and Born charges with their ground state (18 atoms, 75 k-points, further k-points of its own for the field's response): 17 s on 16 vCPUs (AMD EPYC).", "phono3py and FourPhonon, phonon Boltzmann transport with three-phonon scattering and randomly sampled four-phonon processes, after a fit of force constants to given forces (18 atoms, 405 three-phonon q-points): 3.1 min on 16 vCPUs (Intel Xeon).", "Together these used 4.6 vCPU-hours."]}}